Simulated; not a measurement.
{"formula": "Y2AuAl6Ge4", "space_group": "R-3m", "property": "plasma frequency and Fermi velocity", "method": {"name": "r²SCAN", "program": "The DFT code and BoltzTraP2 26.3.1", "known_error": "In our tests on 28 metals, its plasma frequencies missed the measured ones by 13% in the median and were mostly too high, most of all in the magnets Fe and FeSn, at 1.7 and 2.6 times the measured."}, "notes": ["BoltzTraP2 interpolated the bands from 240 irreducible k-points. The sums over the Fermi surface are at 300 K, without spin–orbit coupling. The plasma frequency is Drude's, unscreened. All electrons are taken to have one mean free path λ, which isn't calculated. Correlations that make electrons heavier are left out."], "structure": {"cell": {"a": 4.217, "c": 50.934}, "sites": [["Y", "6c", 0, 0, 0.4339], ["Au", "3a", 0, 0, 0], ["Al", "6c", 0, 0, 0.0504], ["Al", "6c", 0, 0, 0.1851], ["Al", "6c", 0, 0, 0.318], ["Ge", "6c", 0, 0, 0.135], ["Ge", "6c", 0, 0, 0.2663]], "relaxed_in": "r²SCAN", "starting_structure": "a calculated one, made by putting other elements into a structure from the Materials Project or the Crystallography Open Database and relaxing it with the learned potential PET-OMat"}, "values": {"plasma_frequency_eV": 3.98, "rms_fermi_velocity_1e5_m_per_s": 7.47, "resistivity_times_mean_free_path_1e-16_ohm_m2": 24.2, "lowest_plasma_frequency_eV": 1.49, "highest_plasma_frequency_eV": 4.76, "resistivity_times_mean_free_path_along_best_axis_1e-16_ohm_m2": 17.0, "resistivity_times_mean_free_path_along_worst_axis_1e-16_ohm_m2": 159}, "ground_state": {"method": "r²SCAN", "program": "dft", "energy_above_hull_meV_per_atom": 0, "magnetic_order": "none"}, "notes_on_the_results": {"notes": ["The plasma frequency is 4.76 eV in the ab plane and 1.49 along c, with a root mean square of 3.98. On their own k-mesh, these sums have 0.22 states per eV and atom at the Fermi level.", "The resistivity times λ is 17.0 × 10⁻¹⁶ Ω m² in the ab plane and 159 along c, with a harmonic mean of 24.2."]}, "run_times": {"this_property": ["r²SCAN single point with band energies, 5 runs (13 atoms, 196 k-points): from 7 s (bands at 40 k-points) to 20 s (bands at 320 k-points) on 16 vCPUs (AMD EPYC), summing to 64 s.", "BoltzTraP2, band interpolation and Boltzmann transport, 3 runs (13 atoms, 6 bands): from 4 s (40 irreducible k-points) to 5 s (240 irreducible k-points) on 4 vCPUs (Intel Xeon), summing to 14 s.", "Together these used 18 vCPU-minutes."]}}